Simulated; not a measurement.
{"formula": "ScZr3P4", "space_group": "P2/c", "property": "plasma frequency and Fermi velocity", "method": {"name": "r²SCAN", "program": "The DFT code and BoltzTraP2 26.3.1", "known_error": "In our tests on 28 metals, its plasma frequencies missed the measured ones by 13% in the median and were mostly too high, most of all in the magnets Fe and FeSn, at 1.7 and 2.6 times the measured."}, "notes": ["BoltzTraP2 interpolated the bands from 11398 irreducible k-points. The sums over the Fermi surface are at 300 K, without spin–orbit coupling. The plasma frequency is Drude's, unscreened. All electrons are taken to have one mean free path λ, which isn't calculated. Correlations that make electrons heavier are left out."], "structure": {"cell": {"a": 6.486, "b": 7.485, "c": 6.474, "beta": 109.34}, "sites": [["Sc", "2e", 0, 0.1247, 0.25], ["Zr", "2e", 0, 0.6229, 0.25], ["Zr", "2f", 0.5, 0.3767, 0.25], ["Zr", "2f", 0.5, 0.8727, 0.25], ["P", "4g", 0.2485, 0.1242, 0.0008], ["P", "4g", 0.2494, 0.3734, 0.4984]], "relaxed_in": "r²SCAN", "starting_structure": "a calculated one from the Alexandria database"}, "values": {"plasma_frequency_eV": 4.47, "rms_fermi_velocity_1e5_m_per_s": 6.0, "resistivity_times_mean_free_path_1e-16_ohm_m2": 16.1, "lowest_plasma_frequency_eV": 3.88, "highest_plasma_frequency_eV": 4.87, "resistivity_times_mean_free_path_along_best_axis_1e-16_ohm_m2": 14.0, "resistivity_times_mean_free_path_along_worst_axis_1e-16_ohm_m2": 19.3}, "ground_state": {"method": "r²SCAN", "program": "dft", "energy_above_hull_meV_per_atom": 22, "magnetic_order": "none"}, "notes_on_the_results": {"notes": ["The plasma frequency is 4.87 eV at 2° from [101], 4.61 along b and 3.88 at 2° from [10−1], with a root mean square of 4.47. On their own k-mesh, these sums have 0.39 states per eV and atom at the Fermi level.", "The resistivity times λ is 14.0 × 10⁻¹⁶ Ω m² at 3° from [101], 15.9 along b and 19.3 at 3° from [10−1], with a harmonic mean of 16.1."]}, "run_times": {"this_property": ["r²SCAN single point with band energies, 24 runs (16 atoms, 144 k-points): from 15 s (bands at 87 k-points) to 68 s (bands at 1,140 k-points) on 16 vCPUs (AMD EPYC), summing to 19 min.", "BoltzTraP2, band interpolation and Boltzmann transport, 4 runs (16 atoms, 8 bands): from 5 s (87 irreducible k-points) to 11 s (1,478 irreducible k-points) on 4 vCPUs (AMD EPYC), summing to 28 s.", "BoltzTraP2, band interpolation and Boltzmann transport, 2 runs (16 atoms, 8 bands): 49 s (4,138 irreducible k-points) and 5.4 min (11,398 irreducible k-points) on 32 vCPUs (AMD EPYC).", "Together these used 8.3 vCPU-hours."]}}